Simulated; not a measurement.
{"formula": "Y7Pd3", "space_group": "P6_3mc", "property": "relaxed structure and formation energy", "method": {"name": "r²SCAN", "program": "dft", "known_error": "On alloys and other crystals with few anions or none in our tests, it missed measured formation enthalpies by 0.05 eV per atom and volumes by 1.5% on average. Its competing phases and elements may have used any of our builds. Put on one zero, their energies agreed within 0.13 meV per atom in nine of ten, but about one magnetic run in fifty ended in another state."}, "notes": ["A learned potential took the relaxation's first steps, and DFT finished it. No distortion of lower symmetry was looked for, except any that an order of spins or orbitals brings, so the crystal may be unstable against one.", "The hull is built from a list of measured and predicted phases of these elements, in the same method. Most of those were relaxed by a learned potential and then loosely by DFT, which in a few left the potential's cell as it was.", "In our tests the cohesive energies of 22 transition metals missed by 0.4 eV per atom on average, and a compound carries its elements' errors in proportion.", "The states at the Fermi level are averaged over about 0.1 eV.", "A label such as Y1 counts that element's sites, in the structure's order.", "The formation energy is relative to hcp Y (ferromagnetic in r²SCAN, unlike the real metal; the moments lower that metal by about 40 meV per Y atom) and fcc Pd (ferromagnetic in r²SCAN, unlike the real metal; the moments lower that metal by about 10 meV per Pd atom).", "Our list of phases has no other structure of this formula, so none was compared.", "r²SCAN can give a metal moments that are too large, or that the real one lacks, and can choose the wrong order."], "values": {"formation_energy_eV_per_atom": -0.563, "energy_above_hull_meV_per_atom": 6, "cohesive_energy_eV_per_atom": 4.68, "band_gap_eV": 0.0, "states_at_fermi_level_per_eV_per_atom": 1.1, "unenhanced_sommerfeld_coefficient_mJ_per_K2_per_mol_of_atoms": 2.59, "density_g_per_cm3": 5.76, "volume_Å3_per_atom": 27.14, "magnetic_order": "ferromagnetic", "kind_of_order_is_decided_in_this_method": true, "net_moment_μB_per_formula_unit": 2.59, "dimensions_of_bonding": 3, "is_polar": true, "nearest_neighbours_Å": {"Y–Pd": 2.85}, "neighbours": {"Y1": "3 Pd at 2.90 Å and 12 Y at 3.56 to 3.85 Å", "Y2": "3 Pd (1 at 2.89 and 2 at 2.93 Å) and 11 Y at 3.72 to 3.83 Å [1 more Pd at 3.82 Å]", "Y3": "4 Pd (2 at 2.85 and 2 at 3.51 Å, the nearest two 97° apart) and 11 Y at 3.45 to 3.85 Å", "Pd": "8 Y (6 at 2.85 to 2.93 and 2 at 3.51 Å)"}, "lowest_mixture_of_other_formulas": [{"formula": "Y3Pd", "space_group": "Pnma", "share_of_atoms": 0.8, "formation_energy_eV_per_atom": -0.481, "structure_is_from": "the Materials Project"}, {"formula": "YPd", "space_group": "Cmcm", "share_of_atoms": 0.2, "formation_energy_eV_per_atom": -0.921, "structure_is_from": "the Materials Project"}], "energy_above_that_mixture_meV_per_atom": 6}, "structure": {"cell": {"a": 9.951, "c": 6.33}, "sites": [["Y", "2b", "1/3", "2/3", 0], ["Y", "6c", 0.1255, 0.8745, 0.1816], ["Y", "6c", 0.46, 0.54, 0.5015], ["Pd", "6c", 0.1901, 0.8099, 0.7597]], "relaxed_in": "r²SCAN", "before_relaxation": {"source": "a calculated one from the Open Quantum Materials Database", "space_group": "P6_3mc", "cell": {"a": 9.931, "c": 6.31}, "sites": [["Y", "2b", "1/3", "2/3", 0], ["Y", "6c", 0.1255, 0.8745, 0.1878], ["Y", "6c", 0.4603, 0.5397, 0.4922], ["Pd", "6c", 0.1905, 0.8095, 0.757]]}}, "notes_on_the_results": {"notes": ["The relaxed crystal is itself among the listed phases, one built by analogy with a form of Y₇Pt₃."]}, "run_times": {"relaxation_and_ground_state": ["The learned potential PET-MAD, first guess at the structure, which DFT may not use (20 atoms): 13 s on 4 vCPUs (Intel Xeon).", "r²SCAN single point, 2 runs (20 atoms): 37 s (112 k-points, light settings) and 2.1 min (36 k-points, spin-polarised) on 4 vCPUs (Intel Xeon).", "r²SCAN single point, 8 runs (spin-polarised): from 19 s (20 atoms, 128 k-points, light settings) to 7.3 min (40 atoms, 108 k-points) on 16 vCPUs, summing to 16 min.", "r²SCAN relaxation, 2 runs (spin-polarised): 61 s (20 atoms, 96 k-points, 6 steps) and 5.0 min (40 atoms, 40 k-points, 4 steps) on 16 vCPUs.", "r²SCAN single point with band energies (20 atoms, 200 k-points, bands at 72 k-points, spin-polarised): 2.6 min on 16 vCPUs (Intel Xeon).", "Together these used 6.7 vCPU-hours."]}}